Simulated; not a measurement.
{"formula": "Sc5Hf2Zr4", "space_group": "C2/m", "property": "Bader charges", "method": {"name": "r²SCAN, with Bader's analysis of an all-electron density by linearised augmented plane waves (LAPW), on the structure that was relaxed by PAW", "program": "The DFT code, after a first analysis in the DFT code", "known_error": "LAPW is used since a first analysis by PAW showed a very flat density between the atoms. There a small change of the density can create, remove or multiply the electrons outside the atoms, and the DFT code warns that even a small error or strain can change an atom's charge by over 1 e. We give no figure for LAPW's own error, and these values are for one functional, one volume and one k-mesh, and for its default basis. A larger basis can still change or remove a faint maximum."}, "notes": ["Sites are numbered by element in the order of the structure's list, and are given only where an element's atoms differ by 0.05 e or more.", "A Bader charge is not an oxidation state: in a salt it's usually smaller, and in an alloy it also counts how the atoms share the space.", "Our own script averages the atoms' charges, and gives any maximum of the density on a bond between two like atoms of a non-metal or metalloid to those atoms.", "Electrons between the atoms, as in an electride, count as an atom's unless the density has a maximum there.", "The values leave out spin–orbit coupling."], "values": {"mean_charges_e": {"Sc": 0.86, "Hf": -1.33, "Zr": -0.41}, "charges_of_unlike_sites_e": {"Sc1": 1.05, "Sc2": 0.76, "Sc3": 0.87, "Zr1": -0.56, "Zr2": -0.27}, "mean_basin_volumes_Å3": {"Sc": 16.0, "Hf": 33.1, "Zr": 27.9}}, "structure": {"cell": {"a": 15.349, "b": 3.192, "c": 12.564, "beta": 123.16}, "sites": [["Sc", "2a", 0, 0, 0], ["Sc", "4i", 0.0482, 0, 0.6369], ["Sc", "4i", 0.0899, 0, 0.2775], ["Hf", "4i", 0.2795, 0, 0.8131], ["Zr", "4i", 0.3215, 0, 0.4535], ["Zr", "4i", 0.3558, 0, 0.0977]], "relaxed_in": "r²SCAN", "starting_structure": "a calculated one from the Alexandria database"}, "ground_state": {"method": "r²SCAN", "program": "dft", "energy_above_hull_meV_per_atom": 76, "magnetic_order": "none"}, "notes_on_the_results": {"notes": ["LAPW finds no maxima of the density that belong to no atom, but a small change of the density could create some.", "A run by PAW on the same build, with a cutoff of 700 eV, has no electrons outside the atoms, and the same charges within 0.01 e."]}, "run_times": {"this_property": ["r²SCAN single point with Bader charges (11 atoms, 400 k-points): 31 s on 16 vCPUs (AMD EPYC).", "r²SCAN all-electron LAPW single point with Bader charges (11 atoms, 400 k-points): 4.9 min on 4 vCPUs (Intel Xeon).", "r²SCAN single point with Bader charges (11 atoms, 400 k-points, 700 eV cutoff): 71 s on 4 vCPUs (Intel Xeon).", "Together these used 33 vCPU-minutes."]}}